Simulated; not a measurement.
{"formula": "Ti3B4", "space_group": "Immm", "property": "phonon spectrum", "method": {"name": "harmonic phonons by finite displacements in r²SCAN", "program": "The DFT code for the forces and phonopy 4.13 for the interpolation, with our own scripts for the force constants and sums", "known_error": "In our tests on crystals that r²SCAN makes metals without moments, the entropy at 298 K was typically 2% from the measured one and at worst 13% too low (13 crystals), the highest optical frequency at Γ, without any longitudinal shift, typically 4% and at worst 14% (14), and the zone's boundary wasn't tested."}, "notes": ["The force constants are from frozen waves at 12 distinct wavevectors, on a superlattice that is at least 8 Å across.", "The electrons are smeared by 0.15 eV, which weakens any anomaly that comes from the Fermi surface.", "On a superlattice under 10 Å across the displacements may be off by 5% or more, since it has few of the long waves on which they rest.", "The sums over the modes are given whether or not the crystal survives to each temperature, and leave out anharmonicity, thermal expansion and the electrons' part.", "The k-points can move a metal's low modes far: in our tests a denser mesh raised one by half in one metal, and made a large imaginary one real in another.", "An instability that the Fermi surface causes between the calculated wavevectors could be missed, as could a weak one to a uniform strain.", "The Debye temperature is that of a Debye spectrum with the same mean frequency, and can lie far from the usual one, which rests on the sound waves.", "The dispersion's lines are in the reciprocal axes of the conventional cell, and run from Γ up to the wave that doubles the primitive cell. A point with * is interpolated, which is least sure for the lowest branches, and can make a real mode imaginary. On a superlattice under 10 Å across, a low mode with * can be off by half or more, as one was in our test of HfVGe.", "Wavevectors q are in the reciprocal axes of the conventional cell."], "values": {"has_imaginary_modes": false, "highest_frequency_cm-1": 841, "optical_frequencies_at_gamma_cm-1": [270, 270, 282, 290, 317, 318, 483, 495, 510, 531, 532, 556, 561, 577, 727, 806, 833, 835], "frequencies_at_zone_boundary_cm-1": {"q = (0, 0, 1)": [149, 155, 176, 176, 219, 243, 317, 323, 342, 470, 495, 510, 529, 534, 560, 561, 569, 726, 808, 828, 837], "q = (1/2, 1/2, 0)": [257, 260, 294, 296, 300, 304, 312, 318, 320, 488, 528, 546, 562, 570, 579, 604, 694, 734, 754, 774, 824], "q = (1/2, 0, 1/2)": [271, 286, 292, 298, 301, 302, 317, 331, 345, 488, 538, 540, 547, 548, 549, 561, 703, 734, 761, 775, 819], "q = (0, 1/2, 1/2)": [277, 279, 287, 288, 293, 294, 308, 317, 340, 438, 456, 499, 540, 553, 559, 611, 634, 711, 810, 828, 840]}, "dispersion_cm-1": {"(ζ, 0, 0)": {"ζ = 0": [0, 0, 0, 270, 270, 282, 290, 317, 318, 483, 495, 510, 531, 532, 556, 561, 577, 727, 806, 833, 835], "ζ = 1/4*": [189, 194, 250, 288, 290, 292, 309, 336, 338, 493, 507, 534, 534, 553, 569, 594, 596, 690, 782, 824, 831], "ζ = 1/2": [272, 287, 292, 295, 299, 306, 317, 334, 342, 488, 538, 538, 544, 550, 551, 560, 703, 734, 761, 775, 818], "ζ = 3/4*": [210, 233, 237, 239, 300, 304, 318, 329, 333, 488, 509, 526, 540, 558, 562, 592, 595, 682, 789, 820, 832], "ζ = 1": [149, 155, 176, 176, 219, 243, 317, 323, 342, 470, 495, 510, 529, 534, 560, 561, 569, 726, 808, 828, 837]}, "(0, ζ, 0)": {"ζ = 0": [0, 0, 0, 270, 270, 282, 290, 317, 318, 483, 495, 510, 531, 532, 556, 561, 577, 727, 806, 833, 835], "ζ = 1/4*": [168, 179, 223, 275, 280, 291, 298, 324, 326, 470, 475, 504, 534, 546, 556, 586, 606, 720, 807, 832, 837], "ζ = 1/2": [279, 280, 286, 287, 294, 294, 307, 317, 340, 439, 457, 499, 540, 553, 559, 611, 634, 710, 809, 828, 841], "ζ = 3/4*": [200, 203, 230, 232, 298, 299, 314, 320, 332, 457, 469, 507, 537, 543, 556, 586, 601, 718, 810, 833, 833], "ζ = 1": [149, 155, 176, 176, 219, 243, 317, 323, 342, 470, 495, 510, 529, 534, 560, 561, 569, 726, 808, 828, 837]}, "(0, 0, ζ)": {"ζ = 0": [0, 0, 0, 270, 270, 282, 290, 317, 318, 483, 495, 510, 531, 532, 556, 561, 577, 727, 806, 833, 835], "ζ = 1/4*": [42, 44, 65, 254, 255, 294, 300, 308, 325, 482, 495, 510, 530, 533, 555, 561, 576, 727, 806, 832, 835], "ζ = 1/2": [83, 86, 127, 230, 230, 293, 307, 312, 333, 477, 495, 510, 529, 534, 556, 561, 573, 726, 807, 830, 835], "ζ = 3/4*": [122, 126, 182, 200, 201, 269, 315, 320, 339, 472, 495, 510, 529, 534, 558, 561, 570, 726, 808, 828, 836], "ζ = 1": [149, 155, 176, 176, 219, 243, 317, 323, 342, 470, 495, 510, 529, 534, 560, 561, 569, 726, 808, 828, 837]}}, "density_of_states": {"bin_width_cm-1": 50, "percent_of_modes": [0, 0, 1, 2, 4, 17, 19, 0, 0, 7, 10, 16, 4, 3, 4, 4, 10]}, "mean_frequency_cm-1": 481, "mean_frequency_by_element_cm-1": {"Ti": 299, "B": 618}, "debye_temperature_of_the_mean_frequency_K": 923, "widest_gap_cm-1": 93, "branch_groups": [{"branches": 9, "range_cm-1": [0, 345], "kinetic_energy_percent": {"Ti": 95}}, {"branches": 12, "range_cm-1": [438, 841], "kinetic_energy_percent": {"B": 96}}], "zero_point_energy_meV_per_atom": 89.5, "vibrational_free_energy_meV_per_atom": {"50 K": 89, "100 K": 89, "200 K": 86, "298 K": 77, "600 K": 18, "1000 K": -112}, "vibrational_entropy_J_per_K_mol_atoms": {"50 K": 0.1, "100 K": 1.2, "200 K": 6.0, "298 K": 11.5, "600 K": 25.1, "1000 K": 36.9}, "isochoric_heat_capacity_J_per_K_mol_atoms": {"50 K": 0.4, "100 K": 3.5, "200 K": 11.1, "298 K": 16.2, "600 K": 22.1, "1000 K": 23.8}, "isochoric_specific_heat_at_298_K_J_per_g_K": 0.607, "mean_on_site_force_constant_N_per_m": {"Ti": 266, "B": 256}, "rms_displacement_along_one_axis_at_298_K_Å": {"Ti": 0.048, "B": 0.059}, "rms_displacement_along_one_axis_at_0_K_Å": {"Ti": 0.035, "B": 0.052}, "rms_displacement_by_axis_at_298_K_Å": {"Ti": {"a": 0.049, "b": 0.048, "c": 0.047}, "B": {"a": 0.055, "b": 0.062, "c": 0.059}}}, "structure": {"cell": {"a": 3.032, "b": 3.258, "c": 13.72}, "sites": [["Ti", "2a", 0, 0, 0], ["Ti", "4j", 0.5, 0, 0.1852], ["B", "4i", 0, 0, 0.4356], ["B", "4j", 0.5, 0, 0.3682]], "relaxed_in": "r²SCAN", "starting_structure": "a calculated one from the Materials Project"}, "ground_state": {"method": "r²SCAN", "program": "dft", "energy_above_hull_meV_per_atom": 0, "magnetic_order": "none"}, "notes_on_the_results": {"notes": ["The zone's boundary is listed only where a wave doubles the cell. The softest mode there has 75% of its kinetic energy on Ti and 25% on B, and moves the atoms mostly along b. Ti moves furthest."]}, "run_times": {"this_property": ["r²SCAN single point (7 atoms, 1,536 k-points): 14 s on 4 vCPUs (AMD EPYC).", "r²SCAN single point, 72 runs: from 9 s (7 atoms, 1,536 k-points) to 3.1 min (28 atoms, 384 k-points) on 16 vCPUs, summing to 56 min.", "phonopy, phonon spectrum and thermal properties from given force constants (7 atoms): 2 s on 4 vCPUs (AMD EPYC).", "phonopy, phonon density of states from given force constants (7 atoms): 1 s on 4 vCPUs (AMD EPYC).", "phonopy, phonon dispersion from given force constants (7 atoms): 1 s on 4 vCPUs (AMD EPYC).", "Together these used 15 vCPU-hours."]}}